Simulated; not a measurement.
{"title": "the first reaction of Cl₂ near the Ge–Ge chain bond of (*Ge)(*GeH)₂GeH, on Ge(110), with one H on each top Ge atom", "sort": "an etchant's first reaction at a bond", "process": "chemical etching, by neutral molecules or atoms in a vacuum, with no ions, light or solvent", "equation": "the surface + Cl₂(g) → Cl (on a further H81) + Cl (on its neighbour Ge57), with the surface's Ge57–H81 parted, which frees HCl", "notation": "A star marks an atom that is bound to the rest of the solid, a dot a dangling bond, and (g) one molecule or atom in the gas.", "surface": "Ge(110), with one H on each top Ge atom.", "molecules": ["Cl₂, chlorine"], "method": {"slab": "The slab was cut from the bulk crystal, with 5 atomic layers and an H-capped back. The lowest layer and its H are held. For this record DFT relaxed all but the 24 held atoms of the slab's 84 (Ge₆₀H₂₄), in a periodic cell of 12.00 by 11.31 Å at 90° (1.36 nm²) that is 27.5 Å high. The cell's sides and the held atoms' places were set beforehand, with our DFT code, another plane-wave PAW code.", "dft": "Plane-wave PAW DFT in VASP 6.6.1, with a cutoff of 500 eV, a 2×2 mesh of k-points shifted from Γ by 0.5 and 0.5 of a step, Gaussian smearing of 0.01 eV and a dipole correction. Each gas is one molecule in a box, at the same cutoff. The PAW datasets are VASP's Cl_h, Ge_GW, Ge_d and H_GW, whose projectors are applied in real space on slabs. Of an element's two, the one with the d shell as valence is for its atoms in the bonds that the search named, those that leave, those bound to N, O or F before the step, and a gas's. Structures were converged on r²SCAN+rVV10's own forces, to 0.045 eV/Å unless a doubt says otherwise, by our optimiser, in which a learned potential only chooses the next point. A few later relaxations took BFGS steps instead. Each energy is then a single point from a fresh start, with its total moment held at a whole number. Where a closed shell on a slab had orbitals that polarise easily, or a narrow gap, a start with opposed moments was tried too, and a triplet if that won, if the gap was narrow or, in r²SCAN+rVV10, if one atom had filled and empty levels close together. A molecule with a small gap was tried at other total moments. Other methods began from r²SCAN+rVV10's moments, and on a slab kept an open shell's total. The lowest state is given, and that search can miss a lower one. The values in HSE06-D3(BJ), rev-vdW-DF2 and RPBE are such single points on r²SCAN+rVV10's structures, and not those methods' own minima or saddles. RPBE has no dispersion term, so can put a state that dispersion binds, as it does a large adsorbed molecule, far too high. Short launches in RPBE start each run, seed its spins, and print the charges of r²SCAN+rVV10's orbitals, which they then hold still. Their energies and forces, of which VASP can warn, aren't used. HSE06's exact exchange is on VASP's coarser grid (PRECFOCK = Fast), which by an estimate puts about 1% of such cases off by 0.02 to 0.05 eV, or over 10% of a small value.", "search": "Paths were searched with the potential PET-MAD (PET-MAD-S 1.6, learned from r²SCAN without spin), with D3(BJ) added. From 5 choices of reacting atoms it relaxed 112 poses with the bonds half made, tried to climb from 18 of them to saddles, and drove the bonds from 10 other starts, and found 19 paths, repeats included. The choices were of these sorts: end on; side on. 7 of the lowest paths were then tried in DFT. Each saddle has a negative curvature in DFT, and was followed down on both sides. A lower path, or another reaction altogether, may exist. Any barrier between the gas and the path's start wasn't searched for in DFT. Beside those counts, a second search from 38 new starts, with another learned potential, offered DFT two further paths. Paths that begin after some other reaction were refused. DFT also relaxed an adsorbed form that an earlier search had met on this surface, for this step or another. That didn't give this record's adsorbed state. ", "zero_point_terms": "They are harmonic, from the vibrations of 9 atoms at and around the reacting bonds, with all the others held. DFT's are from central differences of 0.03 Å, which soften the turning of an X–H, so that a free H₂'s or HF's reads up to about 200i cm⁻¹. "}, "known_errors": ["Where 17 saddles from the same search were set against experiments, mostly for small molecules on silicon and metals, r²SCAN+rVV10's energy from the gas was off by 0.38 eV on average (70% of their mean size), and too low in 16. Against seven measured activation energies of eliminations from silanes, halodisilanes and germanes in the gas, r²SCAN+rVV10 with zero-point terms was off by 0.18 eV on average (8%), and missed our mark on the changes between like reactions (0.28 eV off, or about 100% of their mean size). On those molecules ωB97M-V (7%) and CCSD(T) (5%) met our marks. The highest step of one atom's removal didn't predict the measured activation energies of eight whole etches of Si and SiO₂, and missed our mark. Three of those, all by halogens or their atoms, had a stage for which no path to a stable product was found, and the other five were off by 0.8 eV on average (about 80%). These checks, and any counts of repeated searches, are from calculations in our DFT code, another code. The quickest 26 of 28 steps that were searched afresh in both codes had the same sort of outcome, though in one a search found only a part of the path. Their r²SCAN+rVV10 barriers and other energies differed by a mean 0.018 eV (under 2%), and by at most 0.05 eV but for two reaction energies (0.13 and 0.28 eV), whose searches probably found different products. The other 2 weren't compared.", "In a random 44 steps with a whole barrier, a harder search from another seed moved that by a mean 0.04 eV (3%), and lowered no highest saddle by over 0.05 eV, but in two it found only a barrier 0.3 or 0.5 eV (5 or 48%) higher. Of eight with a partial or stray path, it lowered one by 1.05 eV (75% of those barriers' mean). Of 11 with no barrier, it gave a saddle in one. ", "Energies are electronic ones, extrapolated to no smearing, with no zero-point, thermal or entropy terms and no spin–orbit coupling. They hold for this slab and coverage, and the slab's size wasn't varied for this case.", "Only this bond was searched, so the etchant may react more easily at another. "], "doubts": ["Some of these results are doubtful; see the notes after them."], "reacting_bonds": {"mechanism_searched": "A search for the cleavage of just this bond found no path from the whole etchant and surface. So this one asked only for one Cl–Cl bond's parting beside it, and the equation tells what followed.", "bonds_to_break": ["Cl85–Cl86"], "other_pairs_that_may_bond_or_part": ["Ge57–H81", "Ge57–Cl86", "H81–Cl85"]}, "outcome": "One saddle was found on the path. ", "values": [{"quantity": "barrier", "definition": "The energy of the saddle less that of the path's start.", "eV": {"r²SCAN+rVV10": 0.13, "HSE06-D3(BJ)": 0.26, "rev-vdW-DF2": 0.08, "RPBE": 0.3}, "agreement": "The slab's 3 methods with dispersion span 0.18 eV, or 138% of r²SCAN+rVV10's value.", "zero_point_term_to_add_eV": {"r²SCAN+rVV10": -0.02}}, {"quantity": "saddle's energy from the gas", "definition": "The energy of the saddle less that of the reactants apart. It's negative where the saddle lies below the gas's level.", "eV": {"r²SCAN+rVV10": -0.13, "HSE06-D3(BJ)": 0.05, "rev-vdW-DF2": -0.22, "RPBE": 0.31}, "agreement": "The slab's 3 methods with dispersion disagree on the sign, and span 0.27 eV, or 208% of r²SCAN+rVV10's value. RPBE, without dispersion, has the opposite sign to r²SCAN+rVV10.", "zero_point_term_to_add_eV": {"r²SCAN+rVV10": -0.03}}, {"quantity": "reverse barrier", "definition": "The energy of the saddle less that of the path's end.", "eV": {"r²SCAN+rVV10": 2.78, "HSE06-D3(BJ)": 2.96, "rev-vdW-DF2": 2.52, "RPBE": 2.65}, "agreement": "The slab's 3 methods with dispersion span 0.44 eV, or 16% of r²SCAN+rVV10's value.", "zero_point_term_to_add_eV": {"r²SCAN+rVV10": -0.05}}, {"quantity": "adsorption energy", "definition": "The energy of the path's start less that of the reactants apart. It's negative where the gas binds, before it reacts. Only places near the reacting sites were searched.", "eV": {"r²SCAN+rVV10": -0.25, "HSE06-D3(BJ)": -0.21, "rev-vdW-DF2": -0.29, "RPBE": 0.01}, "agreement": "The slab's 3 methods with dispersion agree on the sign, and span 0.08 eV, or 32% of r²SCAN+rVV10's value.", "zero_point_term_to_add_eV": {"r²SCAN+rVV10": -0.01}}, {"quantity": "reaction energy", "definition": "The energy of the path's end less that of the reactants apart. It's negative where the step releases energy. The product is the minimum in which this path ends, and may not be the lowest.", "eV": {"r²SCAN+rVV10": -2.91, "HSE06-D3(BJ)": -2.91, "rev-vdW-DF2": -2.74, "RPBE": -2.34}, "agreement": "The slab's 3 methods with dispersion agree on the sign, and span 0.17 eV, or 6% of r²SCAN+rVV10's value. RPBE, without dispersion, has the same sign as r²SCAN+rVV10.", "zero_point_term_to_add_eV": {"r²SCAN+rVV10": 0.02}}], "rate_constants": {"about": "log₁₀ of rates in s⁻¹ over one saddle at one site, by harmonic transition-state theory. Each takes its method's energies, and r²SCAN+rVV10's quantum vibrations of the atoms that the zero-point terms cover, with those under 50 cm⁻¹ raised to that. The spread is that of the methods with dispersion. It isn't the whole error, since tunnelling, other paths, anharmonic motion and the other atoms' entropy are left out. None is given where a barrier is too low for the theory, or from a molecule that the method binds by under 3kT. They haven't been checked against measurements, and aren't rates of growth or etching.", "tables": [{"of": "From the gas over the saddle. It's for a free site and an ideal gas at 1 Torr, and holds while adsorbed molecules mostly desorb again. None is given where they would mostly fill the site.", "rates": [{"celsius": 25, "log10_per_second": {"r²SCAN+rVV10": null, "HSE06-D3(BJ)": 2.0, "rev-vdW-DF2": null, "RPBE": -2.6}}, {"celsius": 250, "log10_per_second": {"r²SCAN+rVV10": 4.2, "HSE06-D3(BJ)": 2.5, "rev-vdW-DF2": null, "RPBE": -0.1}}, {"celsius": 600, "log10_per_second": {"r²SCAN+rVV10": 3.9, "HSE06-D3(BJ)": 2.9, "rev-vdW-DF2": 4.4, "RPBE": 1.4}, "spread_in_decades": 1.5}]}, {"of": "From the path's start over the saddle. The molecule can desorb instead, so this doesn't rank gases by how readily they react.", "rates": [{"celsius": 25, "log10_per_second": {"r²SCAN+rVV10": 10.6, "HSE06-D3(BJ)": 8.5, "rev-vdW-DF2": 11.5, "RPBE": null}, "spread_in_decades": 3.0}, {"celsius": 250, "log10_per_second": {"r²SCAN+rVV10": 11.5, "HSE06-D3(BJ)": 10.3, "rev-vdW-DF2": 12.0, "RPBE": null}, "spread_in_decades": 1.7}, {"celsius": 600, "log10_per_second": {"r²SCAN+rVV10": 12.0, "HSE06-D3(BJ)": null, "rev-vdW-DF2": 12.3, "RPBE": null}}]}, {"of": "Backwards from the path's end over the saddle.", "rates": [{"celsius": 25, "log10_per_second": {"r²SCAN+rVV10": -34.0, "HSE06-D3(BJ)": -37.0, "rev-vdW-DF2": -29.6, "RPBE": -31.8}, "spread_in_decades": 7.4}, {"celsius": 250, "log10_per_second": {"r²SCAN+rVV10": -14.1, "HSE06-D3(BJ)": -15.9, "rev-vdW-DF2": -11.6, "RPBE": -12.9}, "spread_in_decades": 4.3}, {"celsius": 600, "log10_per_second": {"r²SCAN+rVV10": -3.6, "HSE06-D3(BJ)": -4.6, "rev-vdW-DF2": -2.1, "RPBE": -2.9}, "spread_in_decades": 2.5}]}]}, "notes": ["In the potential, 1 of the 19 paths that were found reached the product with no saddle."], "states": {"about": "All of these are r²SCAN+rVV10's, unless a key names another method. An atom's number is its place in the cell, and a bonded neighbour is any atom within about 1.3 times the sum of the covalent radii, which at a saddle can be a mere contact. Energies count from the surface before the step, with any arriving gas far away. An imaginary wavenumber is from DFT's curvature along a direction that the optimiser's model gave, so its size is roughly a lower limit. Stiff vibrations are the harmonic ones above 1300 cm⁻¹, of the atoms around the reacting bonds alone. A slab's gap and edges are those of the whole thin slab at its k-points, surface states and underside included, so they aren't the material's own. Those points omit Γ, so they can overstate even the slab's gap, and serve only to compare states. Where a molecule has no bound empty level, its LUMO is a state of its box. The dipole is the whole cell's, and is positive where its positive end is on top. Bader's charges are left out where their basins were doubtful, and on a slab with covalent bonds between like atoms, where their signs can mislead. Hirshfeld's are on another scale, and are usually several times smaller. ", "in_order": [{"state": "the surface before the step", "is": "a minimum", "lengths_Å": {"Ge57–H81": 1.54}, "stiff_vibrations_per_cm": [2039, 2042, 2064], "bonded_neighbours_Å": {"Ge57": "H81 1.54, Ge49 2.43, Ge51 2.43, Ge40 2.44", "H81": "Ge57 1.54"}, "hirshfeld_charges_e": {"Ge57": 0.06, "H81": -0.06}, "gap_eV": {"r²SCAN+rVV10": 2.13, "HSE06-D3(BJ)": 2.47}, "band_edges_from_the_vacuum_eV": {"r²SCAN+rVV10": {"highest_filled": -4.97, "lowest_empty": -2.84}, "HSE06-D3(BJ)": {"highest_filled": -5.14, "lowest_empty": -2.67}}, "dipole_e_Å": -0.01}, {"state": "the arriving gas", "is": "a molecule of Cl₂", "lengths_Å": {"Cl85–Cl86": 1.99}, "bonded_neighbours_Å": {"Cl85": "Cl86 1.99", "Cl86": "Cl85 1.99"}, "hirshfeld_charges_e": {"Cl85": 0.0, "Cl86": 0.0}, "homo_lumo_gap_eV": {"r²SCAN+rVV10": 3.5, "HSE06-D3(BJ)": 4.8}}, {"state": "the path's start", "is": "a minimum", "energy_eV": -0.25, "lengths_Å": {"Cl85–Cl86": 2.07, "Ge57–H81": 1.58, "Ge57–Cl86": 5.29, "H81–Cl85": 1.94}, "stiff_vibrations_per_cm": [1776, 2053, 2074], "bonded_neighbours_Å": {"Ge57": "H81 1.58, Ge49 2.43, Ge51 2.43, Ge40 2.43", "H81": "Ge57 1.58", "Cl85": "Cl86 2.07", "Cl86": "Cl85 2.07"}, "hirshfeld_charges_e": {"Ge57": 0.06, "H81": -0.06, "Cl85": 0.01, "Cl86": -0.08}, "gap_eV": {"r²SCAN+rVV10": 1.28, "HSE06-D3(BJ)": 1.78}, "dipole_e_Å": -0.36}, {"state": "the saddle", "is": "a saddle", "energy_eV": -0.13, "lengths_Å": {"Cl85–Cl86": 2.51, "Ge57–H81": 1.95, "Ge57–Cl86": 5.08, "H81–Cl85": 1.41}, "stiff_vibrations_per_cm": [1787, 2067, 2083], "bonded_neighbours_Å": {"Ge57": "H81 1.95, Ge49 2.42, Ge51 2.43, Ge40 2.44, Cl85 2.78", "H81": "Cl85 1.41, Ge57 1.95", "Cl85": "H81 1.41, Cl86 2.51, Ge57 2.78", "Cl86": "Cl85 2.51"}, "hirshfeld_charges_e": {"Ge57": 0.1, "H81": 0.02, "Cl85": 0.03, "Cl86": -0.33}, "gap_eV": {"r²SCAN+rVV10": 1.31, "HSE06-D3(BJ)": 1.67}, "dipole_e_Å": -0.87}, {"state": "the path's end", "is": "a minimum", "energy_eV": -2.91, "lengths_Å": {"Cl85–Cl86": 3.56, "Ge57–H81": 3.53, "Ge57–Cl86": 2.24, "H81–Cl85": 1.29}, "stiff_vibrations_per_cm": [2052, 2093, 2713], "bonded_neighbours_Å": {"Ge57": "Cl86 2.24, Ge49 2.43, Ge51 2.44, Ge40 2.44", "H81": "Cl85 1.29", "Cl85": "H81 1.29", "Cl86": "Ge57 2.24"}, "hirshfeld_charges_e": {"Ge57": 0.1, "H81": 0.06, "Cl85": -0.12, "Cl86": -0.1}, "gap_eV": {"r²SCAN+rVV10": 2.12, "HSE06-D3(BJ)": 2.47}, "dipole_e_Å": -0.39}]}, "structures": {"about": "Positions in Å of the reacting groups and the atoms that hold them, with the vacuum along +z. The minima and saddles are r²SCAN+rVV10's. The slab is periodic in its plane, so two bonded atoms may be printed a cell apart.", "the path's start": "Ge40 8.00 4.25 13.20; Ge49 5.99 1.41 15.21; Ge51 10.02 1.42 15.22; Ge57 8.00 2.76 15.13; H81 8.02 3.72 16.39; Cl85 7.03 3.81 18.07; Cl86 6.06 4.10 19.87", "the saddle": "Ge40 7.99 4.29 13.21; Ge49 5.96 1.36 15.19; Ge51 10.08 1.38 15.20; Ge57 8.01 2.64 15.01; H81 8.40 3.54 16.70; Cl85 7.21 4.05 17.27; Cl86 5.35 5.12 18.58", "the path's end": "Ge40 8.01 4.26 13.21; Ge49 5.97 1.39 15.20; Ge51 10.04 1.39 15.22; Ge57 8.00 2.73 15.12; H81 9.45 3.03 18.33; Cl85 10.35 2.41 19.03; Cl86 7.95 4.01 16.94"}, "notes_on_the_results": {"doubts": ["Another proposed path, which might be lower, came to nothing in DFT. It reacted in another way first."]}, "run_times": ["search for the step's paths with the learned potential PET-MAD and D3(BJ), 2 runs (86 atoms): 786 to 1,230 s each on 16 vCPUs (AMD EPYC, Intel Xeon).", "starts for a second search with the learned potential PET-MAD and D3(BJ), 2 runs (86 atoms): 169 to 170 s each on 8 vCPUs (AMD EPYC).", "searches for saddles and their ends with a learned potential, and not DFT, 2 runs (86 atoms): 32 to 285 s each on one shared H100.", "search for the lowest product with the learned potential PET-MAD and D3(BJ) (86 atoms): 124 s on 16 vCPUs (Intel Xeon).", "single points on a second search's paths with the learned potential PET-MAD and D3(BJ) (86 atoms): 30 s on 4 vCPUs (Intel Xeon).", "search for open lines to the bond with the learned potential PET-MAD and D3(BJ) (86 atoms): 500 s on 16 vCPUs (AMD EPYC).", "search for an intact product with the learned potential PET-MAD and D3(BJ) (86 atoms): 361 s on 16 vCPUs (AMD EPYC).", "single points of a molecule or a capped cluster in HSE06-D3(BJ), ωB97M-V, r²SCAN+rVV10, in a triple-zeta basis, in PySCF (2 atoms): 11 s on 8 vCPUs (Intel Xeon).", "CCSD(T) of a molecule or a capped cluster in a triple-zeta basis, with MP2 in a quadruple-zeta one, in PySCF (2 atoms): 8 s on 8 vCPUs (Intel Xeon)."]}